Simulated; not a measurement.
{"formula": "BaLaI4", "space_group": "C2/c", "property": "electric field gradients and quadrupole couplings", "method": {"name": "r²SCAN+rVV10", "program": "dft", "known_error": "In our tests on 74 crystals, 83 quadrupole couplings of various elements lay typically 10% from the measured ones, and within 25% four times in five, though small ones can be far off."}, "notes": ["The gradients are for atoms at rest. Vzz is the tensor's principal value of largest size. A coupling is the size of eQVzz/h, for the isotope's tabulated quadrupole moment Q (Stone, IAEA, INDC(NDS)-0833, 2021). A site's number counts its element's sites in the structure's order.", "Spin–orbit coupling is left out, which can move the gradients at and beside I. In our tests it moved some heavy elements' by next to nothing, and Bi's in Bi₂Se₃ by over half."], "caution": "Some of these results are doubtful; see the notes after them.", "values": {"sites": {"Ba": {"Vzz_1e21_V_per_m2": 4.12, "asymmetry": 0.65, "isotope": "137Ba", "quadrupole_coupling_size_MHz": 23.5, "highest_NQR_line_MHz": 12.6}, "La": {"Vzz_1e21_V_per_m2": -8.43, "asymmetry": 0.27, "isotope": "139La", "quadrupole_coupling_size_MHz": 42.0, "highest_NQR_line_MHz": 8.93}, "I1": {"Vzz_1e21_V_per_m2": 7.63, "asymmetry": 0.18, "Vzz_axis": "at 52° to its shortest bond (to La)", "isotope": "127I", "quadrupole_coupling_size_MHz": 127, "highest_NQR_line_MHz": 37.8}, "I2": {"Vzz_1e21_V_per_m2": -10.5, "asymmetry": 0.66, "Vzz_axis": "at 89° to its shortest bond (to La)", "isotope": "127I", "quadrupole_coupling_size_MHz": 174, "highest_NQR_line_MHz": 48.8}}}, "structure": {"cell": {"a": 10.37, "b": 15.08, "c": 7.447, "beta": 122.63}, "sites": [["Ba", "4e", 0, 0.1349, 0.25], ["La", "4e", 0, 0.4989, 0.25], ["I", "8f", 0.1168, 0.3241, 0.5892], ["I", "8f", 0.2019, 0.064, 0.7791]], "relaxed_in": "r²SCAN+rVV10", "starting_structure": "a measured one from the Crystallography Open Database"}, "ground_state": {"method": "r²SCAN+rVV10", "program": "dft", "energy_above_hull_meV_per_atom": 0, "magnetic_order": "none"}, "notes_on_the_results": {"notes": ["By Löwdin's projections, I1's p orbital along the axis of Vzz holds 1.72 electrons, and the two across it 1.80 each on average; I2's p orbital along the axis of Vzz holds 1.83 electrons, and the two across it 1.74 each on average. These counts move charge from anions to cations, so they compare only between sites with like neighbours, and to about 0.03 electron. In our tests an imbalance of under 0.2 electron followed the gradient poorly.", "At Ba and La, a coarser mesh of k-points may change the gradient by up to a quarter, or by 0.04 × 10²¹ V/m² where it is small.", "The remaining notes are on the crystal's structure and ground state.", "The ground state's bands, in r²SCAN+rVV10, touch or overlap only slightly, and that functional can close a real gap."]}, "run_times": {"this_property": ["r²SCAN+rVV10 single point with electric field gradients, 2 runs (12 atoms): 28 s (192 k-points) and 43 s (360 k-points) on 16 vCPUs (AMD EPYC).", "r²SCAN+rVV10 single point (12 atoms, 192 k-points): 39 s on 16 vCPUs (AMD EPYC).", "Together these used 29 vCPU-minutes."]}}